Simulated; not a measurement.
{"formula": "La2SbN", "space_group": "P4/nmm", "property": "relaxed structure and formation energy", "method": {"name": "r²SCAN+rVV10", "program": "dft", "known_error": "On compounds with a large volume per atom in our tests, it missed measured formation enthalpies by 0.06 eV per atom and volumes by 1.7% on average. Its competing phases and elements may have used one too. Put on one zero, their energies agreed within 0.13 meV per atom in nine of ten, but about one magnetic run in fifty ended in another state."}, "notes": ["A learned potential took the relaxation's first steps, and DFT finished it. No distortion of lower symmetry was looked for, except any that an order of spins or orbitals brings, so the crystal may be unstable against one.", "The values with spin–orbit coupling rest on a further run, with no atom moved. All the others leave it out.", "The hull is built from a list of measured and predicted phases of these elements, in the same method. Most of those were relaxed by a learned potential and then loosely by DFT, which in a few left the potential's cell as it was.", "A label such as La1 counts that element's sites, in the structure's order.", "The formation energy is relative to double hcp La, rhombohedral Sb and N₂ molecules.", "Our list of phases has no other structure of this formula, so none was compared."], "caution": "Some of these results are doubtful; see the notes after them.", "structure": {"origin_choice": 2, "cell": {"a": 4.775, "c": 9.41}, "sites": [["La", "2a", 0.75, 0.25, 0], ["La", "2c", 0.25, 0.25, 0.3309], ["Sb", "2c", 0.25, 0.25, 0.7009], ["N", "2c", 0.25, 0.25, 0.0902]], "relaxed_in": "r²SCAN+rVV10", "before_relaxation": {"source": "a calculated one, made by putting other elements into a structure from the Materials Project or the Crystallography Open Database and relaxing it with the learned potential PET-OMat", "space_group": "P4/nmm", "origin_choice": 2, "cell": {"a": 4.798, "c": 9.469}, "sites": [["La", "2a", 0.75, 0.25, 0], ["La", "2c", 0.25, 0.25, 0.3287], ["Sb", "2c", 0.25, 0.25, 0.6995], ["N", "2c", 0.25, 0.25, 0.0885]]}}, "values": {"formation_energy_eV_per_atom": -1.608, "energy_above_hull_meV_per_atom": 0, "cohesive_energy_eV_per_atom": 5.62, "band_gap_eV": 0.0, "states_at_fermi_level_per_eV_per_atom": 0.05, "unenhanced_sommerfeld_coefficient_mJ_per_K2_per_mol_of_atoms": 0.12, "density_g_per_cm3": 6.4, "volume_Å3_per_atom": 26.82, "magnetic_order": "none", "formation_energy_with_spin_orbit_eV_per_atom": -1.611, "band_gap_with_spin_orbit_eV": 0.0, "states_at_fermi_level_with_spin_orbit_per_eV_per_atom": 0.06, "dimensions_of_bonding": 3, "is_polar": false, "nearest_neighbours_Å": {"La–N": 2.26, "La–Sb": 3.39}, "neighbours": {"La1": "4 N at 2.53 Å, 8 La (4 at 3.38 and 4 at 3.92 Å) and 4 Sb at 3.69 Å", "La2": "1 N at 2.26 Å, 5 Sb (4 at 3.39 and 1 at 3.48 Å) and 4 La at 3.92 Å", "Sb": "9 La (4 at 3.39, 1 at 3.48 and 4 at 3.69 Å)", "N": "5 La (1 at 2.26 and 4 at 2.53 Å) [NLa₅ square pyramid]"}, "lowest_mixture_of_other_formulas": [{"formula": "La3SbN2", "space_group": "Pmmn", "share_of_atoms": 0.75, "formation_energy_eV_per_atom": -1.586, "structure_is_from": "Alexandria"}, {"formula": "LaSb", "space_group": "Fm-3m", "share_of_atoms": 0.25, "formation_energy_eV_per_atom": -1.52, "structure_is_from": "the Materials Project"}], "energy_above_that_mixture_meV_per_atom": -39}, "notes_on_the_results": {"notes": ["The states at the Fermi level are averaged over about 0.1 eV. Its bands overlap so little that this average may be what gives it most of them, so they and the Sommerfeld coefficient are only rough.", "Through its 4 N, La1 shares edges with 4 La, and corners with 8 La (La–N–La 110 to 141°). Through its 1 N, La2 shares corners with 4 La (La–N–La 110°). That count leaves out Sb.", "The relaxed crystal is itself among the listed phases, one built by analogy with a form of La₂BiN.", "No lower state came from starting with parallel spins.", "It has no gap, as the valence and conduction bands overlap, by at least 0.03 eV.", "With spin–orbit coupling it has no gap, as the valence and conduction bands overlap by at least 0.07 eV. Without it there is none, as they overlap by at least 0.03 eV. The two overlaps come from different k-points, so a change in them needn't all be the coupling's.", "Its bands, in r²SCAN+rVV10, touch or overlap only slightly, and that functional can close a real gap."]}, "run_times": {"relaxation_and_ground_state": ["The learned potential PET-MAD, first guess at the structure, which DFT may not use (8 atoms): 10 s on 4 vCPUs (AMD EPYC).", "r²SCAN+rVV10 single point, 5 runs (8 atoms): from 11 s (144 k-points, light settings) to 28 s (144 k-points, spin-polarised, light settings) on 4 vCPUs, summing to 86 s.", "r²SCAN+rVV10 relaxation (8 atoms, 192 k-points, 6 steps): 6 s on 16 vCPUs (AMD EPYC).", "r²SCAN+rVV10 single point with band energies (8 atoms, 192 k-points, bands at 121 k-points): 10 s on 16 vCPUs (AMD EPYC).", "r²SCAN+rVV10 single point with band energies, 2 runs (8 atoms, 192 k-points): 18 s (bands at 13 k-points) and 22 s (bands at 338 k-points) on 4 vCPUs.", "r²SCAN+rVV10 single point with density of states (8 atoms, 108 k-points, 864-point k-mesh for the density of states): 27 s on 4 vCPUs (AMD EPYC).", "r²SCAN+rVV10+SOC single point with density of states (8 atoms, 108 k-points, 864-point k-mesh for the density of states): 81 s on 4 vCPUs (AMD EPYC).", "r²SCAN+rVV10+SOC single point with band energies (8 atoms, 108 k-points, bands at 14 k-points): 25 s on 4 vCPUs (AMD EPYC 9R45).", "Together these used 22 vCPU-minutes."]}}